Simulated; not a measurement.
{"formula": "Cd3ZnTe4", "space_group": "P-43m", "property": "point defect", "of": {"defect": "interstitial H"}, "method": {"name": "r²SCAN+rVV10 supercell at one k-point, searched from several starting structures in PBEsol, corrected for its size, and set against HSE06's band edges, with the energies of the states that are stable or nearly so from a larger supercell of 96 atoms", "program": "VASP 6.6.1, with our DFT code for the band edges and the permittivity, and pydefect 0.10.1 for the correction", "known_error": "Hydrogen's levels were 0.07 eV from measured ones on average in eight semiconductors; formation energies were 0.5 eV off for Schottky and Frenkel pairs, nearly all in halides, and a like calculation of neutral oxygen vacancies was 0.8 eV off; those tests had no larger supercell."}, "notes": ["Charges from +1 to −1 were calculated, in a supercell of 48 atoms whose images lie 11.1 Å apart. There, at one mean-value k-point, away from Γ, VASP relaxed 13 defect structures with PBEsol, and then, with r²SCAN+rVV10, the best at each charge that the defect held. A relaxation stops, often at its first step in the second functional, once it is predicted to gain under 4 meV more in the first or 8 meV in the second, and that gain is counted. One that runs out of steps may have up to 50 meV left. The size correction (after Kumagai and Oba) uses a static permittivity of 10.5.", "H₂ is taken as no richer than at 1000 K and 1 bar, and all else is at 0 K.", "Only its likeliest places were calculated, so a lower one may have been missed. Only the nearest neighbours are listed, so longer bonds may be left out.", "The remaining notes are on the crystal's structure and ground state.", "The gap in r²SCAN+rVV10 is typically 20 to 30% too narrow, by our tests.", "With spin–orbit coupling a gap in r²SCAN+rVV10 is usually too narrow, so it needn't be nearer the real one than the gap without."], "structure": {"cell": {"a": 6.406}, "sites": [["Cd", "3c", 0, 0.5, 0.5], ["Zn", "1a", 0, 0, 0], ["Te", "4e", 0.2393, 0.2393, 0.2393]], "relaxed_in": "r²SCAN+rVV10", "starting_structure": "an ordered model of a disordered alloy, made by putting other elements into a structure from the Materials Project or the Crystallography Open Database and relaxing it with the learned potential PET-OMat"}, "values": {"host_band_gap_eV": 1.71, "stable_charges": [1, -1], "transition_levels": [{"charges": "+1/-1", "above_valence_band_eV": 1.02, "below_conduction_band_eV": 0.69}], "formation_energy_with_fermi_level_at_valence_band_top_eV": {"+1": 1.1, "-1": 3.14}, "formation_energy_with_fermi_level_in_mid_gap_eV": 1.95, "growth_for_these_energies": {"favours_the_defect": "most", "chemical_potentials_from_elements_at_0_K_eV": {"H": -0.71}, "in_equilibrium_with": ["H₂ gas at 1000 K and 1 bar"]}}, "ground_state": {"method": "r²SCAN+rVV10", "program": "our DFT code", "energy_above_hull_meV_per_atom": 8, "magnetic_order": "none"}, "notes_on_the_results": {"notes": ["Aligned by the mean electrostatic potential, HSE06's valence-band top lies 0.23 eV below r²SCAN+rVV10's, and its conduction-band bottom 0.20 eV above r²SCAN+rVV10's, whose gap is 1.28 eV with the supercell's settings. These values leave out spin–orbit coupling, which narrows the ground state's gap by 0.26 eV. Unless it is said below, a deep level stays put while those edges move, so its depth changes by that edge's shift.", "With r²SCAN+rVV10, VASP also relaxed the states that are stable or nearly so in a larger supercell, of 96 atoms whose images lie 15.7 Å apart, and corrected them likewise. That changed their energies by 0.00 eV at +1, +0.02 eV at 0, +0.01 eV at 0 with the electron trapped and −0.01 eV at −1. The results include those changes, while the structures, the relaxation that follows a capture and any other state's energy are the first cell's. Counting from the valence-band top, the first cell alone gave (+1/−1) at 1.03 eV.", "The level (+1/−1) takes more than one electron at once (negative U), and there the charge 0 lies 0.30 eV higher with its electron self-trapped (and its self-interaction taken out).", "At a charge of +1, it has 1 Te at 1.69 Å. At a charge of −1, it has 1 Zn at 1.61 Å, and one Zn atom has moved 1.3 Å towards it.", "The following capture's numbers are only for information, and aren't settled, since one of its two states is never stable. At a charge of 0 the defect can capture a hole from the valence-band top, which frees 1.32 eV. The atoms then move, by 4.7 amu^½ Å in mass-weighted distance, and give 0.64 eV to phonons, so the emission peaks at 0.68 eV. Of that relaxation, 0.04 eV is the correction for the cell's size, mostly for the ions' polarisation beyond it. The motion and its forces are only those within the cell. By the forces that set off that motion, the phonons' mean energy is 126 meV, and so the Huang–Rhys factor is 5.1. That makes the band 0.67 eV wide at half its height in the cold, and 0.68 eV at 300 K. The two states' parabolas cross 0.18 eV up, which is the classical barrier to capture without light. Any error in HSE06's gap passes into these energies. This capture is at the level (+1/0), 1.32 eV above the valence-band top and 0.39 eV below the conduction-band bottom. That isn't among the levels above, since the state at a charge of 0 misses being stable by 0.30 eV where it comes nearest. In that state the electron traps itself. 38% of its orbital is on one Te, with 19% on one Zn and 11% on one H nearby. The Te's bond to H, of 1.69 Å, lengthens by 0.31 Å, and its 3 bonds to Cd, of 2.87 Å, shorten by 0.07 Å. The Te moves 0.22 Å relative to those neighbours.", "With the Fermi level at the valence-band top, the formation energy is 2.42 eV at a charge of 0. By these runs that charge is never stable."]}, "run_times": {"this_property": ["Our DFT code, r²SCAN single point, 2 runs (8 atoms): 6 s (32 k-points) and 8 s (128 k-points) on 4 vCPUs (AMD EPYC).", "Our DFT code, r²SCAN single point with band energies, 3 runs (8 atoms): from 8 s (32 k-points, bands at 19 k-points) to 10 s (5×5×5 k-mesh, bands at 4 k-points) on 4 vCPUs (AMD EPYC), summing to 26 s.", "Our DFT code, HSE06 single point with band energies (8 atoms, 54 k-points, bands at 1 k-point): 37 s on 16 vCPUs (AMD EPYC).", "Our DFT code, r²SCAN DFPT Γ-point phonons, permittivity and Born charges with their ground state (8 atoms, 5×5×5 k-mesh, 7×7×7 k-mesh for the density and further k-points of its own for the field's response): 77 s on 16 vCPUs (AMD EPYC).", "pydefect, finite-size charge corrections, 21 runs: 2 to 3 s each on 4 vCPUs, summing to 45 s.", "Its runs, timed or not, include those on the perfect crystal, and any on an element, but not those behind its hull of competing phases."]}}